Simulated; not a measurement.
{"formula": "Cd5TeS4", "space_group": "I-4m2", "property": "point defect", "of": {"defect": "F on Te's site"}, "method": {"name": "r²SCAN+rVV10 supercell at one k-point, searched from several starting structures in PBEsol, corrected for its size, and set against HSE06's band edges", "program": "VASP 6.6.1, with our DFT code for the band edges and the permittivity, and pydefect 0.10.1 for the correction"}, "notes": ["Charges from +1 to −1 were calculated, in a supercell of 50 atoms whose images lie 9.5 Å apart. There, at one mean-value k-point, away from Γ, VASP relaxed twelve defect structures with PBEsol, and then, with r²SCAN+rVV10, the best at each charge that the defect held. A relaxation stops, often at its first step in the second functional, once it is predicted to gain under 4 meV more in the first or 8 meV in the second, and that gain is counted. One that runs out of steps may have up to 50 meV left. The size correction (after Kumagai and Oba) uses a static permittivity of 9.4 to 9.6 by axis.", "Only the nearest neighbours are listed, so longer bonds may be left out.", "The remaining notes are on the crystal's structure and ground state.", "Without spin–orbit coupling, a narrow gap in r²SCAN+rVV10 of a compound of Sb, Te, Hg or Tl can be too wide as well as too narrow.", "With spin–orbit coupling a gap in r²SCAN+rVV10 is usually too narrow, so it needn't be nearer the real one than the gap without."], "caution": "Some of these results are doubtful; see the notes after them.", "values": {"host_band_gap_eV": 1.38, "stable_charges": [1, -1], "further_charges_may_be_stable": true, "transition_levels": [{"charges": "+1/-1", "above_valence_band_eV": 1.0, "below_conduction_band_eV": 0.38}], "formation_energy_with_fermi_level_at_valence_band_top_eV": {"+1": -0.12, "-1": 1.89}, "formation_energy_with_fermi_level_in_mid_gap_eV": 0.57, "growth_for_these_energies": {"favours_the_defect": "most", "chemical_potentials_from_elements_at_0_K_eV": {"F": -3.79, "Te": -1.03}, "in_equilibrium_with": ["the phases into which the crystal would decompose, in its place", "elemental Cd", "solid CdTe from the Materials Project", "solid CdF₂ from the Materials Project"]}}, "structure": {"cell": {"a": 4.256, "c": 29.538}, "sites": [["Cd", "2a", 0, 0, 0], ["Cd", "4e", 0, 0, 0.1896], ["Cd", "4e", 0, 0, 0.4056], ["Te", "2c", 0, 0.5, 0.25], ["S", "4f", 0, 0.5, 0.0472], ["S", "4f", 0, 0.5, 0.6418]], "relaxed_in": "r²SCAN+rVV10", "starting_structure": "a calculated one from the Materials Project"}, "ground_state": {"method": "r²SCAN+rVV10", "program": "our DFT code", "energy_above_hull_meV_per_atom": 23, "magnetic_order": "none"}, "notes_on_the_results": {"notes": ["Aligned by the mean electrostatic potential, HSE06's valence-band top lies 0.24 eV below r²SCAN+rVV10's, and its conduction-band bottom 0.24 eV above r²SCAN+rVV10's, whose gap is 0.90 eV with the supercell's settings. These values leave out spin–orbit coupling, which narrows the ground state's gap by 0.15 eV. Unless it is said below, a deep level stays put while those edges move, so its depth changes by that edge's shift.", "The level (+1/−1) takes more than one electron at once, but there the charge 0 lies 0.01 eV higher with its electron self-trapped (and its self-interaction taken out), so near that a negative U isn't shown.", "At a charge of +1, it has 2 Cd at 2.19 Å, where Te had 4 Cd at 2.78 Å (of which 2 Cd are now 3.44 to 3.50 Å away), and lies 0.7 Å off the site. At a charge of −1, it has 2 Cd at 2.17 Å, where Te had 4 Cd at 2.78 Å (of which 2 Cd are now 3.26 Å away), and lies 1.3 Å off the site, and 2 Cd atoms have moved 0.8 Å towards the defect's site.", "These energies put the crystal 23 meV per atom above its competing phases of other formulas, which is within the functional's error, so it is taken as level with them, which narrows the chemical potentials' range or fixes them.", "The following capture's numbers are only for information, and aren't settled, since one of its two states is never stable. At a charge of 0 the defect can capture a hole from the valence-band top, which frees 1.02 eV. The atoms then move, by 12.7 amu^½ Å in mass-weighted distance, and give 0.82 eV to phonons, so the emission peaks at 0.20 eV. Of that relaxation, 0.10 eV is the correction for the cell's size, mostly for the ions' polarisation beyond it. The motion and its forces are only those within the cell. By the forces that set off that motion, the phonons' mean energy is 16 meV, and so the Huang–Rhys factor is 51. That makes the band 0.27 eV wide at half its height in the cold, and 0.49 eV at 300 K. The two states' parabolas cross 0.01 eV up, which is the classical barrier to capture without light. Any error in HSE06's gap passes into these energies. This capture is at the level (+1/0), 1.02 eV above the valence-band top and 0.36 eV below the conduction-band bottom. That isn't among the levels above, since the state at a charge of 0 misses being stable by 0.01 eV where it comes nearest. In that state the electron traps itself. 20% of its orbital is on one Cd, with 20% on another Cd and 26% in all on four S, up to 4.4 Å away. The first Cd's 2 bonds to S, of 2.49 Å, lengthen by 0.12 Å, and its bond to Te, of 2.73 Å, lengthens by 0.14 Å. The Cd moves 0.66 Å relative to those neighbours. Of the atoms that hold it, two Cd close from 4.41 to 3.02 Å.", "With the Fermi level at the valence-band top, the formation energy is 0.90 eV at a charge of 0. By these runs that charge is never stable.", "F₂ is taken as no richer than at 1000 K and 1 bar, and all else is at 0 K. With the Fermi level less than 0.12 eV above the valence-band top its energy is below zero, so it would form until it had pushed the Fermi level back.", "The remaining notes are on the crystal's structure and ground state.", "Learned potentials relaxed some other structures of this formula and put them higher, and DFT didn't calculate them, so one may still be lower."], "on_the_method": {"known_error": "Twenty donors' levels were 0.15 eV from measured ones on average, but the seven deeper than 0.1 eV were 0.4 off and the worst 1.4; formation energies were 0.5 eV off for Schottky and Frenkel pairs, nearly all in halides, and a like calculation of neutral oxygen vacancies was 0.8 eV off."}}, "run_times": {"this_property": ["Our DFT code, r²SCAN single point, 2 runs (10 atoms): 16 s (49 k-points) and 19 s (144 k-points) on 4 vCPUs.", "Our DFT code, r²SCAN single point with band energies, 2 runs (10 atoms, 100 k-points): 25 s (bands at 16 k-points) and 37 s (bands at 75 k-points) on 4 vCPUs (AMD EPYC).", "Our DFT code, HSE06 single point with band energies (10 atoms, 81 k-points, bands at 1 k-point): 1.8 min on 16 vCPUs (Intel Xeon).", "Our DFT code, r²SCAN single point with band energies (10 atoms, 81 k-points, bands at 4 k-points): 7 s on 4 vCPUs (AMD EPYC 9R45).", "Our DFT code, r²SCAN DFPT Γ-point phonons, permittivity and Born charges with their ground state (10 atoms, 100 k-points, 675-point k-mesh for the density and further k-points of its own for the field's response): 9 s on one H100 GPU.", "pydefect, finite-size charge corrections, 14 runs: 2 to 4 s each on 4 vCPUs (AMD EPYC), summing to 38 s.", "Its runs, timed or not, include those on the perfect crystal, and any on an element, but not those behind its hull of competing phases."]}}